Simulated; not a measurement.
{"formula": "Ba4FeTi2O10", "space_group": "Cmce", "property": "lattice thermal conductivity", "of": {"temperature_K": 600}, "method": {"name": "the phonons' Boltzmann equation with three-phonon, four-phonon and isotope scattering but none by spins, and wave-like tunnelling between branches, on forces from r²SCAN+U", "program": "The DFT code, phono3py 4.13 and FourPhonon 1.3, with our own scripts for the force constants", "known_error": "In our test of r²SCAN near 300 K on 7 crystals with such strongly damped phonons, it was typically a factor of 1.4 from the measured value, and mostly too low. None of those was a metal or a magnet, or held hydrogen."}, "notes": ["The crystal is taken as perfectly ordered, and any mixing of its elements on one kind of site, as in a solid solution, would usually lower the conductivity, and greatly if their masses differ widely.", "The conductivity is a mean over directions, for the perfect lattice as it is at 0 K, whether or not that survives to this temperature.", "The force constants were fitted to the forces in 44 randomly displaced supercells, with Born charges found by perturbation theory with PBEsol+U, on the crystal as relaxed in that, with a U of 3.5 eV on Fe.", "The forces are those of the ferromagnetic state that was calculated, at 0 K. Heat that the spins carry is left out, and so is their scattering of phonons. That scattering would lower the lattice's part, above all where the spins are disordered. In our test at 300 K, MnF₂, MnO and MnTe, and NiO and Fe₂O₃ with a U, came out at 0.7 to 1.4 times their measured conductivities, but Cr₂O₃ at 3.4 times.", "The strongest bonds set the cubic forces' share, which says little of a loosely held atom.", "The carriers' medians are weighted by the heat that each mode carries, and that of the free path needn't be the product of the other two. These medians follow whichever modes still carry the heat, so more scattering can raise them.", "Branches are counted from the lowest at each wavevector.", "The phonons' mesh has 162 wavevectors, and a listed mode's share of the heat is that of all its equivalent wavevectors together. The modes nearest Γ also stand for the longer waves that the mesh misses, so their shares, and those of the lowest frequencies, depend on the mesh. The four-phonon rates are sampled at random, so the lifetime and share of a mode that is scattered mostly that way can be far off.", "Tunnelling between branches is in the conductivity, and is left out of the shares of the heat and of the medians.", "An element's sites are numbered in the order in which the structure lists them.", "The heat capacity and the diffusivity too are the vibrations' alone.", "Wavevectors q are in the reciprocal axes of the conventional cell.", "The remaining notes are on the crystal's structure and ground state.", "In our tests on oxides, the gap in r²SCAN with a U missed measured ones by 0.5 eV on average, and was about as often too wide as too narrow.", "r²SCAN+U can choose the wrong magnetic order, or give one to a crystal that really has none."], "caution": "Some of these results are doubtful; see the notes after them.", "structure": {"cell": {"a": 5.778, "b": 13.341, "c": 12.882}, "sites": [["Ba", "8f", 0, 0.034, 0.362], ["Ba", "8f", 0, 0.2379, 0.1013], ["Fe", "4a", 0, 0, 0], ["Ti", "8f", 0, 0.1318, 0.8476], ["O", "8e", 0.25, 0.3815, 0.25], ["O", "8f", 0, 0.036, 0.1402], ["O", "8f", 0, 0.2336, 0.3577], ["O", "16g", 0.221, 0.1026, 0.9651]], "relaxed_in": "r²SCAN+U (U = 2.5 eV on Fe and 1.4 eV on Ti)", "starting_structure": "a guess, made by putting other elements into another crystal's structure, and relaxing or resizing it with learned potentials"}, "values": {"conductivity_W_per_m_K": 1.3, "conductivity_by_axis_W_per_m_K": {"a": 1.4, "b": 0.97, "c": 1.4}, "isotopically_pure_conductivity_W_per_m_K": 1.3, "conductivity_in_100_nm_grains_W_per_m_K": 1.2, "conductivity_by_axis_within_one_100_nm_grain_W_per_m_K": {"a": 1.3, "b": 0.91, "c": 1.4}, "frequency_below_which_heat_is_carried_in_100_nm_grains_cm-1": {"50%": 61, "90%": 446}, "percent_of_heat_by_the_lowest_three_branches_in_100_nm_grains": 48, "lattice_thermal_diffusivity_mm2_per_s": 0.48, "isochoric_heat_capacity_MJ_per_m3_K": 2.67, "heat_carriers": {"median_free_path_nm": 5.1, "median_speed_km_per_s": 2.5, "median_lifetime_ps": 2.3, "percent_of_heat_capacity_that_carries_half_the_heat": 0.62}, "frequency_below_which_heat_is_carried_cm-1": {"50%": 50, "90%": 420}, "percent_of_heat_by_frequency_cm-1": {"0 to 100": 68, "100 to 200": 12, "200 to 300": 4, "300 to 400": 5, "400 to 500": 4, "500 to 600": 3, "over 600": 3}, "percent_of_heat_by_branch": {"1": 21, "2": 23, "3": 10, "4": 3, "5": 2, "6": 2, "7 to 102": 40}, "modes_that_carry_the_most_heat": [{"branch": 3, "at": "q = (1/9, 0, 0)", "equivalent_wavevectors": 2, "frequency_cm-1": 37, "speed_km_per_s": 5.5, "lifetime_ps": 6.4, "percent_of_heat": 4.1}, {"branch": 2, "at": "q = (1/9, 0, 0)", "equivalent_wavevectors": 2, "frequency_cm-1": 18, "speed_km_per_s": 2.8, "lifetime_ps": 22, "percent_of_heat": 3.6}, {"branch": 1, "at": "q = (0, 0, 1/3)", "equivalent_wavevectors": 2, "frequency_cm-1": 26, "speed_km_per_s": 2.8, "lifetime_ps": 12, "percent_of_heat": 3.3}, {"branch": 1, "at": "q = (1/9, 0, 0)", "equivalent_wavevectors": 2, "frequency_cm-1": 18, "speed_km_per_s": 2.7, "lifetime_ps": 20, "percent_of_heat": 3.0}, {"branch": 1, "at": "q = (0, 1/3, 0)", "equivalent_wavevectors": 2, "frequency_cm-1": 23, "speed_km_per_s": 2.8, "lifetime_ps": 13, "percent_of_heat": 3.0}, {"branch": 2, "at": "q = (0, 1/3, 1/3)", "equivalent_wavevectors": 4, "frequency_cm-1": 34, "speed_km_per_s": 2.8, "lifetime_ps": 7.4, "percent_of_heat": 3.0}, {"branch": 2, "at": "q = (1/9, 1/3, 0)", "equivalent_wavevectors": 4, "frequency_cm-1": 33, "speed_km_per_s": 3.0, "lifetime_ps": 6.4, "percent_of_heat": 2.8}, {"branch": 1, "at": "q = (1/9, 1/3, 1/3)", "equivalent_wavevectors": 8, "frequency_cm-1": 38, "speed_km_per_s": 2.5, "lifetime_ps": 5.1, "percent_of_heat": 2.8}], "heat_capacity_weighted_anharmonic_linewidth_percent_of_frequency": 6.9, "cubic_forces_at_classical_thermal_displacements_percent_of_harmonic": 21, "four_phonon_percent_of_heat_carrying_phonons_scattering": 19, "tunnelling_percent_of_conductivity": 48}, "ground_state": {"method": "r²SCAN+U", "program": "dft", "energy_above_hull_meV_per_atom": 8, "magnetic_order": "ferromagnetic", "kind_of_order_is_decided_in_this_method": false}, "notes_on_the_results": {"notes": ["The conductivity would be 18% higher without four-phonon scattering, and unchanged in the relaxation-time approximation.", "Our own correction for the longest sound waves, which phono3py's mesh samples poorly, gives 8% of the conductivity.", "The grains' walls are taken to scatter every phonon. The conductivity in grains includes 0.61 W/(m K) of tunnelling, which was calculated again with the walls' scattering added to the modes' widths. The values by axis within one grain include tunnelling.", "Tunnelling isn't calculated again for the mean values without four-phonon scattering and with one isotope of each element, but is held at 0.61 W/(m K).", "By the fitted force constants, the lowest optical mode at Γ is 57 cm⁻¹, moving the atoms mostly along c, with 83% of its kinetic energy on Ba (79% on Ba2) and 17% on O (15% on O3); and the lowest mode of the waves that double the cell, at q = (0, 0, 1/2), is 37 cm⁻¹, moving the atoms mostly along a, with 68% of its kinetic energy on Ba (35% on Ba2 and 33% on Ba1), 16% on O and 11% on Ti. Under 40 cm⁻¹ the fit can be off by tens of cm⁻¹, and can hide a weak instability. A mode can be low because its atoms are heavy, so these shares needn't show which atom is held most loosely.", "At 600 K its phonons are strongly damped. Heat then also shifts their frequencies, which is left out, and can change the value by a third or more.", "A separate calculation of its harmonic spectrum, by frozen waves, found no imaginary mode at its own wavevectors.", "The remaining notes are on the crystal's structure and ground state.", "The magnetic order is undecided, since the lowest states are too close to rank with confidence.", "The gap depends on the order: in r²SCAN+U and on the same k-points, another state, with opposed spins and no net moment, has a gap that is 0.11 eV wider."]}, "run_times": {"this_property": ["Drawing of randomly displaced supercells: 3 s on 4 vCPUs (AMD EPYC).", "r²SCAN+U single point, 48 runs (spin-polarised): from 53 s (102 atoms, 3 k-points) to 7.7 min (170 atoms, 4 k-points) on 16 vCPUs, summing to 2.1 h.", "PBEsol+U single point, 2 runs (34 atoms, 24 k-points, spin-polarised): 65 to 79 s each on 4 vCPUs (Intel Xeon).", "PBEsol+U single point (34 atoms, 80 k-points, spin-polarised): 34 s on 16 vCPUs (Intel Xeon).", "PBEsol+U search for the lowest filling of the orbitals (34 atoms, 12 k-points, spin-polarised, light settings): 7.4 min on 4 vCPUs (Intel Xeon).", "PBEsol+U relaxation (34 atoms, 24 k-points, spin-polarised, 7 steps): 60 s on 16 vCPUs (Intel Xeon).", "PBEsol+U single point with band energies, 2 runs (34 atoms, 80 k-points, spin-polarised): 62 s (bands at 50 k-points) and 71 s (bands at 19 k-points) on 16 vCPUs (Intel Xeon).", "PBEsol+U DFPT permittivity and Born charges with their ground state (34 atoms, 40 k-points, further k-points of its own for the field's response, spin-polarised): 5.2 min on 16 vCPUs (Intel Xeon).", "phono3py and FourPhonon, phonon Boltzmann transport with three-phonon scattering and randomly sampled four-phonon processes, after a fit of force constants to given forces (34 atoms, 162 three-phonon q-points): 7.6 min on 16 vCPUs (AMD EPYC).", "Together these used 39 vCPU-hours."]}}